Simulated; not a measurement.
{"material": "amorphous SiO₂/largely crystalline HfO₂ with an oxide layer of 50% Yb and 50% Zr, at 3.6×10¹⁴ cations/cm²", "family": "thinner and thicker dipole layers between amorphous silica and largely crystalline hafnia", "design": {"dopant": "Zr", "codopant": "Yb", "share": 50, "cations": 4}, "added_cations_1e14_per_cm2": {"Yb": 1.81, "Zr": 1.81}, "method": "Learned potentials made this structure. NEP89 quenched the two films, and PET-MAD relaxed them, and then, with every mass set to 25 u, melted the middle of the stack at 5000 K, held it at 3200 K for 4.5 ps, cooled it to 1400 K in 9 ps and then to 100 K, and relaxed it. r²SCAN in VASP at 420 eV (PAW, Γ point, dipole correction) then relaxed it for up to 12 steps, towards 0.12 eV/Å. Atoms tagged 0 stayed where the potentials put them, and those tagged 2 moved as one body. A threshold shift is the vacuum step of a blank, which is the same stack with a layer of HfO₂, less this stack's. The learned potential is poor for open 4f shells, so it melted Lu in place of Yb, and only the DFT relaxation tells the two apart. There Yb is trivalent, with its 4f electrons held in the core, so their levels are left out of the gap. Our DFT code has no PAW file of Eu, Gd or Yb with 4f in the core, so VASP calculated these cells. The undoped ones are our DFT code's. The blank's layer has as many cations as this one. What HSE06 adds to the blank is taken from a blank with eight. No cell was tested for whether bonds still join the silica to the hafnia.", "check_against_measurements": "At this dose the method failed its check. With La, Al and Y, mean shifts from the blank were 0.165 V off, where predicting no shift gives 0.166, though the three came out in the measured order. From the stack with no layer, which wasn't the check's zero, they were 0.05 V off. The measured values were interpolated or scaled from other doses, and the other elements and quantities are unchecked at this one. No measured shift was compared for Yb. No measured shift was compared for Zr.", "limits": "There is no silicon channel, gate metal or fixed charge, and the layer was put at the interface by hand. The potentials have no explicit long-range electrostatics. PET-MAD's energies favour large dipoles more than r²SCAN's do, so it probably exaggerates differences between layers. The slab's free faces can set its gap. The melt's height is fixed by an assumed volume for each oxide, which the added thickness mostly repeats.", "note": "This is one small glass. Its step scatters from glass to glass by 0.6 to 1.2 V, depending on the layer, so only the mean of many is a prediction. A state's shares are of its weight inside VASP's PAW spheres, and another division would give other shares.", "zero_of_the_shifts": "The blank only adds HfO₂ to HfO₂, which should shift nothing, yet its vacuum step lies 0.21 ± 0.05 V from that of the stack with no layer, for an unknown cause. So the zero of these shifts is unsure by about that much, and those from the blank were mostly more negative than the measured ones. This layer's mean shift is negative from the blank and positive from the stack with no layer, so the calculation doesn't show which way it moves a threshold.", "threshold_shift_of_all_cells_V": {"mean": -0.121, "standard_error": 0.069, "cells": 128, "mean_from_the_stack_with_no_layer": 0.092}, "r2SCAN": {"vacuum_step_hafnia_less_silica_eV": -1.677, "slab_gap_eV": 3.778, "highest_filled_state_shares": {"Si": 0.0, "O": 0.87, "Hf": 0.08, "Zr": 0.0, "Yb": 0.04}, "lowest_empty_state_shares": {"Si": 0.02, "O": 0.12, "Hf": 0.09, "Zr": 0.78, "Yb": 0.0}, "threshold_shift_V": 0.496, "largest_force_left_eV_per_angstrom": 0.748, "dopants": {"Yb": {"effective_coordination_number": 4.47, "oxygen_bond_angstrom": 2.193, "share_of_its_oxygens_on_Si": 0.3, "share_of_its_oxygens_on_Hf": 0.8}, "Zr": {"effective_coordination_number": 5.0, "oxygen_bond_angstrom": 2.071, "share_of_its_oxygens_on_Si": 0.36, "share_of_its_oxygens_on_Hf": 0.73}}, "Si_O_Si_bridges": 44, "oxygens_on_one_Si": 8, "O_O_bonds": 0}, "structure_from_the_learned_potentials": {"cell_angstrom": [10.5, 10.5, 28.0], "elements": "Si Si O O O Si O Si Si O O Si O O Si O O O O O O Si O O Si Si Si Si O O O Si O O O O Si O Si O O O O O Si O O O Si O O Si O Si O O Si O O O Si O Si O O O O O Si O Si O O O O Hf O Hf O Hf O O Hf O Hf Hf O O Hf O O O Hf O Hf O Hf O O O Hf O Hf O Hf Hf O Hf O O O O O O O O O O O O Hf O O O O Hf Hf O O Hf O O O Hf Hf Hf O Hf O O Hf O O O O O O O O O Zr Zr Yb Yb O", "tags": "01101100010001111011011010111101100111011111110010010011101000001100010021211111222212222112121221111122111221211121212122121212122221222111221111111111111", "positions_angstrom": [[5.265, 9.789, 6.345], [7.648, 5.699, 9.428], [0.882, 7.323, 16.386], [4.364, 3.748, 6.75], [8.674, 5.092, 10.538], [1.382, 4.824, 12.869], [2.082, 4.79, 7.4], [4.171, 7.804, 8.358], [0.012, 1.104, 7.072], [4.342, 10.26, 11.609], [4.382, 6.175, 8.078], [0.307, 8.926, 6.08], [2.952, 1.602, 7.555], [5.752, 0.6, 14.918], [9.248, 9.274, 11.17], [8.56, 0.196, 10.827], [0.721, 3.486, 13.455], [5.263, 8.869, 7.722], [9.707, 2.697, 10.94], [0.132, 9.664, 11.923], [6.665, 4.502, 8.87], [4.529, 8.642, 11.437], [1.815, 2.937, 9.288], [0.81, 10.486, 6.183], [0.777, 10.03, 13.348], [8.231, 9.89, 6.317], [0.379, 7.196, 14.82], [7.096, 7.415, 11.87], [3.068, 4.695, 12.703], [2.293, 0.096, 12.979], [0.596, 0.721, 8.57], [8.392, 1.747, 11.367], [5.69, 7.712, 15.236], [3.448, 6.298, 5.709], [4.139, 8.991, 5.419], [8.51, 8.171, 12.14], [3.005, 0.614, 11.575], [7.188, 2.402, 10.491], [2.056, 1.378, 8.888], [3.826, 7.722, 12.548], [9.457, 8.386, 9.838], [9.311, 6.789, 14.854], [6.854, 6.705, 10.417], [8.85, 9.745, 15.32], [10.034, 4.226, 10.475], [3.042, 2.217, 11.668], [1.498, 8.148, 5.289], [10.365, 4.466, 8.876], [0.45, 2.375, 14.609], [6.758, 9.815, 5.658], [2.825, 8.132, 7.5], [6.047, 3.285, 9.821], [8.307, 6.558, 8.169], [2.994, 7.885, 5.892], [4.096, 8.125, 9.937], [2.489, 0.385, 10.069], [4.006, 3.366, 12.255], [8.932, 0.849, 6.709], [0.16, 0.857, 14.046], [9.318, 9.075, 5.391], [3.603, 5.219, 6.97], [0.397, 2.699, 6.961], [4.455, 2.186, 7.356], [5.073, 0.924, 6.519], [5.051, 3.791, 11.064], [0.672, 4.956, 11.413], [5.297, 2.321, 8.755], [10.45, 8.149, 7.498], [1.056, 3.74, 8.07], [6.107, 8.656, 11.718], [9.045, 8.014, 8.328], [8.076, 9.159, 7.75], [2.122, 5.774, 22.651], [3.758, 4.738, 17.101], [9.118, 5.774, 22.648], [8.993, 9.027, 17.1], [8.994, 2.006, 18.82], [3.856, 6.112, 18.558], [0.44, 9.872, 17.165], [7.269, 0.971, 18.627], [9.111, 2.964, 22.707], [2.117, 0.523, 22.657], [0.369, 1.815, 22.285], [0.373, 0.562, 20.702], [9.19, 3.383, 17.31], [9.124, 9.653, 21.188], [9.123, 0.525, 22.659], [0.368, 3.288, 20.899], [3.87, 7.063, 22.283], [3.734, 10.116, 16.828], [5.744, 4.743, 18.858], [5.62, 8.213, 22.71], [7.539, 6.199, 18.603], [5.615, 0.523, 22.644], [2.142, 8.711, 17.397], [7.378, 0.556, 20.701], [2.121, 4.401, 21.18], [9.14, 4.723, 19.046], [2.116, 4.67, 19.05], [5.584, 2.058, 18.753], [5.698, 3.758, 17.068], [5.475, 9.904, 19.011], [9.115, 4.399, 21.182], [7.356, 5.81, 20.701], [0.412, 5.994, 18.542], [3.984, 0.831, 18.557], [2.174, 9.925, 19.054], [5.613, 4.403, 21.184], [2.122, 2.966, 22.708], [7.177, 10.102, 17.176], [2.12, 8.216, 22.709], [1.916, 2.382, 15.374], [9.336, 7.265, 18.484], [3.79, 7.548, 17.038], [7.374, 8.534, 20.898], [0.373, 2.236, 17.35], [5.615, 5.771, 22.662], [9.1, 10.002, 18.984], [3.858, 0.554, 20.696], [1.234, 6.097, 13.896], [5.621, 9.645, 21.18], [5.612, 2.964, 22.708], [7.704, 5.01, 16.938], [3.871, 8.53, 20.891], [7.328, 2.392, 16.84], [3.865, 1.814, 22.277], [2.126, 3.367, 17.307], [3.867, 3.278, 20.883], [5.681, 7.229, 18.645], [7.369, 7.063, 22.285], [0.373, 8.534, 20.888], [0.374, 5.811, 20.696], [7.362, 3.284, 20.889], [0.367, 0.766, 18.645], [0.373, 7.067, 22.279], [2.122, 9.652, 21.182], [3.874, 5.807, 20.7], [5.578, 8.634, 17.143], [2.317, 1.948, 18.727], [4.156, 2.298, 16.709], [7.366, 1.817, 22.279], [9.125, 8.214, 22.711], [4.539, 2.748, 13.643], [7.452, 7.578, 16.944], [9.515, 2.738, 15.312], [0.434, 4.665, 17.037], [2.04, 7.227, 18.794], [0.838, 8.679, 14.233], [5.795, 4.962, 15.314], [6.666, 6.442, 13.126], [4.039, 1.294, 14.973], [7.313, 6.381, 15.237], [7.881, 1.039, 14.879], [4.56, 6.414, 13.96], [8.083, 1.712, 12.92]]}, "structure_after_r2SCAN": {"cell_angstrom": [10.5, 10.5, 28.0], "elements": "Si Si O O O Si O Si Si O O Si O O Si O O O O O O Si O O Si Si Si Si O O O Si O O O O Si O Si O O O O O Si O O O Si O O Si O Si O O Si O O O Si O Si O O O O O Si O Si O O O O Hf O Hf O Hf O O Hf O Hf Hf O O Hf O O O Hf O Hf O Hf O O O Hf O Hf O Hf Hf O Hf O O O O O O O O O O O O Hf O O O O Hf Hf O O Hf O O O Hf Hf Hf O Hf O O Hf O O O O O O O O O Zr Zr Yb Yb O", "tags": "01101100010001111011011010111101100111011111110010010011101000001100010021211111222212222112121221111122111221211121212122121212122221222111221111111111111", "positions_angstrom": [[5.265, 9.789, 6.345], [7.644, 5.703, 9.397], [0.856, 7.46, 16.237], [4.364, 3.748, 6.75], [8.68, 5.145, 10.538], [1.552, 4.898, 12.752], [2.082, 4.79, 7.4], [4.171, 7.804, 8.358], [0.012, 1.104, 7.072], [4.481, 10.307, 11.483], [4.382, 6.175, 8.078], [0.307, 8.926, 6.08], [2.952, 1.602, 7.555], [5.753, 0.323, 14.895], [9.412, 9.264, 11.133], [8.847, 0.242, 10.836], [0.843, 3.607, 13.374], [5.263, 8.869, 7.722], [9.795, 2.792, 11.0], [0.378, 9.459, 11.821], [6.665, 4.502, 8.87], [4.586, 8.661, 11.423], [1.817, 2.936, 9.29], [0.81, 10.486, 6.183], [0.971, 10.008, 13.2], [8.231, 9.89, 6.317], [0.535, 7.246, 14.628], [7.167, 7.46, 11.732], [3.199, 4.697, 12.578], [2.514, 0.12, 12.966], [0.596, 0.721, 8.57], [8.494, 1.785, 11.272], [5.928, 7.937, 14.798], [3.448, 6.298, 5.709], [4.139, 8.991, 5.419], [8.564, 8.234, 12.075], [3.155, 0.655, 11.52], [7.363, 2.332, 10.249], [2.056, 1.378, 8.888], [3.872, 7.84, 12.599], [9.519, 8.367, 9.81], [9.51, 6.791, 14.485], [6.863, 6.803, 10.274], [9.047, 9.759, 14.918], [10.066, 4.314, 10.484], [3.215, 2.248, 11.655], [1.498, 8.148, 5.289], [10.365, 4.466, 8.876], [0.565, 2.34, 14.339], [6.758, 9.815, 5.658], [2.825, 8.132, 7.5], [6.15, 3.238, 9.763], [8.307, 6.558, 8.169], [2.994, 7.885, 5.892], [4.104, 8.118, 9.944], [2.479, 0.415, 10.094], [4.194, 3.416, 12.207], [8.932, 0.849, 6.709], [0.257, 0.902, 13.623], [9.318, 9.075, 5.391], [3.603, 5.219, 6.97], [0.397, 2.699, 6.961], [4.455, 2.186, 7.356], [5.073, 0.924, 6.519], [5.256, 3.768, 11.044], [0.739, 5.088, 11.357], [5.297, 2.321, 8.755], [10.45, 8.149, 7.498], [1.056, 3.74, 8.07], [6.162, 8.69, 11.683], [9.045, 8.014, 8.328], [8.076, 9.159, 7.75], [2.29, 6.058, 22.184], [3.839, 4.968, 16.609], [9.286, 6.058, 22.18], [9.202, 9.162, 16.748], [9.08, 2.214, 18.367], [4.009, 6.363, 18.053], [0.614, 10.119, 16.723], [7.392, 1.217, 18.196], [9.279, 3.249, 22.24], [2.284, 0.808, 22.19], [0.537, 2.1, 21.818], [0.54, 0.846, 20.234], [9.306, 3.59, 16.903], [9.292, 9.937, 20.72], [9.29, 0.809, 22.192], [0.536, 3.572, 20.432], [4.038, 7.348, 21.816], [3.816, 10.288, 16.472], [5.843, 5.026, 18.411], [5.787, 8.498, 22.243], [7.656, 6.439, 18.132], [5.783, 0.807, 22.176], [2.265, 8.94, 16.961], [7.545, 0.841, 20.234], [2.288, 4.685, 20.713], [9.306, 4.964, 18.596], [2.256, 4.914, 18.585], [5.721, 2.332, 18.378], [5.808, 3.945, 16.673], [5.677, 10.206, 18.537], [9.283, 4.683, 20.714], [7.524, 6.094, 20.234], [0.558, 6.218, 18.07], [4.137, 1.086, 18.155], [2.322, 10.161, 18.609], [5.78, 4.688, 20.717], [2.29, 3.25, 22.241], [7.452, 10.314, 16.769], [2.288, 8.5, 22.242], [2.027, 2.236, 15.111], [9.452, 7.472, 18.13], [3.823, 7.7, 16.259], [7.542, 8.818, 20.431], [0.524, 2.56, 17.096], [5.783, 6.056, 22.195], [9.309, 10.223, 18.573], [4.026, 0.839, 20.229], [1.523, 6.174, 13.817], [5.788, 9.929, 20.713], [5.78, 3.248, 22.241], [7.844, 5.184, 16.537], [4.039, 8.814, 20.423], [7.381, 2.586, 16.418], [4.032, 2.098, 21.81], [2.258, 3.573, 16.925], [4.035, 3.562, 20.415], [5.718, 7.52, 18.008], [7.537, 7.347, 21.818], [0.54, 8.818, 20.421], [0.542, 6.095, 20.229], [7.53, 3.568, 20.422], [0.523, 0.989, 18.224], [0.54, 7.352, 21.812], [2.289, 9.936, 20.715], [4.042, 6.091, 20.232], [5.77, 8.993, 16.498], [2.489, 2.179, 18.346], [4.273, 2.464, 16.365], [7.533, 2.102, 21.812], [9.293, 8.498, 22.244], [4.778, 2.776, 13.571], [7.628, 7.796, 16.524], [9.627, 2.623, 15.058], [0.562, 4.876, 16.569], [2.28, 7.466, 18.346], [1.15, 8.74, 14.194], [5.857, 5.215, 15.055], [6.854, 6.385, 12.896], [4.085, 1.266, 14.722], [7.472, 6.522, 14.803], [7.89, 1.005, 14.667], [4.324, 6.663, 14.267], [7.974, 1.79, 12.77]]}, "run_times": ["melt and quench of 2 cells with the learned potential PET-MAD, 64 runs (155 atoms): 2,494 to 3,785 s each on 4 vCPUs (AMD EPYC, Intel Xeon).", "r²SCAN relaxation in VASP, 128 runs (155 atoms): 905 to 5,719 s each on 16 vCPUs (AMD EPYC, Intel Xeon).", "HSE06 single point in VASP, 4 runs (155 atoms): 1,157 to 1,692 s each on 16 vCPUs (AMD EPYC, Intel Xeon)."]}